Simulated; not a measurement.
{"property": "capture of carriers at a defect's level", "host": "Hf₀.₅Zr₀.₅O₂ in hafnia's polar orthorhombic form, with Hf and Zr in alternate (001) planes", "formula": "HfZrO4", "space_group": "Pc", "defect": "Y on a site of Hf next to a vacancy of O", "symbol": "Y_Hf–v_O", "level": "(0/-1)", "lies_on": "site 4 of O's 4 kinds (2 Hf and 2 Zr at a mean 2.19 Å in the crystal)", "method": "Every value is calculated by DFT, and not measured, in our plane-wave PAW DFT code. Each is under its method's name: the screened hybrid HSE06; DD-r²SCAN, which is r²SCAN with a share of 1/ε∞ = 0.205 of unscreened exact exchange; the middle-range hybrid HISS; or plain r²SCAN, whose gap is too narrow. The cell has 144 sites, on r²SCAN's lattice, with one mean-value k-point and smooth cutoffs centred on 510 eV (HSE06 and HISS) and 540 eV (DD-r²SCAN and r²SCAN). Each charge's start came from a search of many sites, shapes and spins in r²SCAN and HSE06, on an earlier build. HSE06 relaxed those starts. To find two states that a downhill path joins, one charge's structure is then given the other charge and relaxed. Each method relaxed both states at those spins, and followed each along the line through the minima, with closed shells kept unpolarised. Lower electronic states were searched for at both minima's structures, and not at the other points. The points take a looser SCF tolerance than the default, which moved a test's energy by under 0.2 meV. Where the carrier leaves its orbital on the defect, the difference of the two curves is extended as a straight line. Levels have Kumagai and Oba's correction (Phys. Rev. B 89, 195205), and count from that method's own band edges. The ions beyond the cell are added, as a second vibration that a point charge displaces, to the relaxation energies, Huang–Rhys factors, light, barriers and cross-sections. Cross-sections follow Alkauskas, Yan and Van de Walle (Phys. Rev. B 90, 075202), on each method's anharmonic curves. All take HSE06's electron–phonon coupling with the bands within 26 meV of the edge, uncorrected for the cell's charge, and a point charge's Sommerfeld factor at HSE06's harmonic mean mass. That analysis is by our own code. There is no spin–orbit coupling, dispersion term, vibrational entropy or narrowing of the gap by vibrations.", "lab_check": {"result": "This kind missed most of the marks that were set before it was compared with measurements. Only its levels passed. The figures are HSE06's, mostly for Si, Ge and GaN, and no gate oxide or silicon nitride was checked.", "levels": "Passed in HSE06 and DD-r²SCAN, and missed in the other two. 55 of 57 were found, and missed by 0.13 eV on average (10% of the gap), and by up to 0.67. DD-r²SCAN's missed by 0.13, HISS's by 0.18 and r²SCAN's by 0.28. Differences within a host missed by 0.14 eV, which is 90% of their mean size, though those over 0.2 eV had the right sign in 93% of pairs. The only three in oxides (Ga₂O₃ and ZnO) were all about 0.4 eV too shallow (34 to 71% of their depth). HSE06's gaps of GaN and AlN are 8% too narrow, and the other hybrids' 5 to 16% too wide. Oxides' gaps may be further off.", "relaxation_energies": "Missed. 20 were too large by 0.17 eV on average (53% of the measured mean), as an offset and not a factor, and the other hybrids' were larger still. In GaN about 0.07 eV of that comes from how the measured ones are defined. Changes within a host were good to 28%, and those over 0.1 eV had the right sign in 96% of pairs. Ten phonon energies were 37% too low, largely as they leave out the ions beyond the cell.", "light": "Missed. All 16 energies were too low, by 0.45 eV on average (17%; DD-r²SCAN's missed by 12% and HISS's by 11%) and by up to 1.3 in ZnO, though changes over 0.2 eV within a host all had the right sign. Ten widths in GaN were within 11% on average, but their order was unreliable.", "cross_sections": "Missed badly. 30 of 44 got a value. The 16 that release under three times their relaxation energy were off by a median factor of 10, and by up to 10⁵. The other 14 were off by a median factor of about 6,000, and by up to 10¹⁰ or more, nearly all too low, as were all 7 at attractive centres.", "barriers": "Missed. The cross-sections' own had a value for only 11, which missed by 0.02 eV on average, or as much as their size. Of the 16 classical barriers on the curves, 8 were under 0.1 eV, and the rest were 0.12 to 2.3 eV. So a high barrier or a small cross-section here doesn't show that the real capture is slow."}, "known_error": "A random sample, of 69 levels of 25 defects, was repeated in HSE06 in a cell about twice as large, at one k-point. In gaps over 2 eV the levels moved by 0.3% of the gap on average, the relaxation energies by 1.5% of their mean and the barriers by 5% of theirs. In narrower gaps those were 1.3%, 7% and 27%, the last mostly in a few cases. Cross-sections typically moved under twofold, but at worst by over 10⁵ (in Ge). By the later, fuller set of those repeats, about one in nine distances between the minima, and one in seven Huang–Rhys factors, moved by 10% or more. Searching 26 crossings in all coordinates changed their barriers by about 20% of their mean, and lowered 5 by over 0.1 eV. In a small cell, VASP's HSE06 repeated 172 sums of the two relaxation energies to 0.3% of their mean in the wider gaps, and to 0.5% in the narrower. In one more it ended in another electronic state, and was 55% higher. A barrier that rests on an extended curve is rough. Searching 61 defects again, with three times the random moves, found a lower state at 7 of their 183 stable charges (4%).", "definitions": "Q is the mass-weighted distance along the straight line from the higher charge's minimum (x = 0) to the lower's (x = 1). A charge's relaxation energy is its energy at the other's structure above its own minimum. Its phonon energy is from the cell's curvature along Q about that minimum, and its Huang–Rhys factor counts the phonons in its relaxation. A barrier on the curves is the least classical energy at which the two states meet, with the carrier at its band's edge. Tunnelling or a crossing off the line can make a real activation energy far lower, and a repulsive centre's field adds to it. Marcus's is (released − λ)²/4λ, for the mean relaxation energy λ, where the two are within twofold. A capture is inverted if it releases more than the final charge's relaxation energy. Light's energies are vertical ones, between the level and that band's edge. They're given where they lie in the gap and both charges keep the carrier on the defect, and don't show that it glows. A width is at half height, for a Gaussian. It takes one vibration along the line for all those in the cell, and so is narrower than they would give wherever soft and stiff ones both take part. A cross-section is for direct capture by many phonons alone, into one final structure, and is the coefficient over √(3kT/m), with the density-of-states mass. It leaves out capture through excited or hydrogen-like states, other vibrations, Auger capture and light, so a real one can be far larger. The carrier is taken to be in its band, though many oxides trap holes by themselves. A host's atom between the sites, with an empty site beside it, has sometimes just swung aside by about 1 Å, with its bonds whole. A small v is a vacancy.", "notes_with_values_in_HSE06_unless_they_name_another_method": ["In this host HSE06 traps a hole with no defect, about 0.35 eV from its band's edge. So a defect binds one only by as much as its level is deeper than that.", "Some of these results are doubtful; see the notes after them."], "band_gap_eV": {"HSE06": 5.62, "DD-r²SCAN": 6.33, "HISS": 6.49, "r²SCAN": 4.47}, "level_above_valence_band_eV": {"HSE06": 4.13, "DD-r²SCAN": 4.56, "HISS": 4.81, "r²SCAN": 3.36}, "distance_between_the_minima_u½Å": {"HSE06": 2.65, "DD-r²SCAN": 2.66, "HISS": 2.67, "r²SCAN": 2.58}, "longest_move_of_an_atom_Å": {"HSE06": 0.13, "DD-r²SCAN": 0.14, "HISS": 0.13, "r²SCAN": 0.13}, "part_of_each_relaxation_energy_from_ions_beyond_the_cell_eV": 0.29, "states": [{"charge": 0, "net_spin_μB": 1, "structure_in_HSE06": "One Y lies on a 7-fold site of Hf, with 7 O at 2.16 to 2.97 Å. A 4-fold site of O is empty, 2.08 Å from the Y.", "relaxation_energy_eV": {"HSE06": 0.95, "DD-r²SCAN": 0.97, "HISS": 1.02, "r²SCAN": 0.88}, "phonon_energy_meV": {"HSE06": 28, "DD-r²SCAN": 28, "HISS": 29, "r²SCAN": 27}, "Huang_Rhys_factor": {"HSE06": 27.0, "DD-r²SCAN": 28.0, "HISS": 29.0, "r²SCAN": 25.0}}, {"charge": -1, "net_spin_μB": 0, "structure_in_HSE06": "One Y lies on a 7-fold site of Hf, with 7 O at 2.17 to 3.02 Å. A 4-fold site of O is empty, 2.03 Å from the Y.", "relaxation_energy_eV": {"HSE06": 0.93, "DD-r²SCAN": 0.95, "HISS": 1.0, "r²SCAN": 0.85}, "phonon_energy_meV": {"HSE06": 29, "DD-r²SCAN": 29, "HISS": 30, "r²SCAN": 28}, "Huang_Rhys_factor": {"HSE06": 26.0, "DD-r²SCAN": 26.0, "HISS": 27.0, "r²SCAN": 24.0}}], "electron_capture": {"reaction": "Y_Hf–v_O(0) + e⁻ → Y_Hf–v_O(-1)", "centre": "neutral", "energy_released_eV": {"HSE06": 1.48, "DD-r²SCAN": 1.77, "HISS": 1.68, "r²SCAN": 1.11}, "barrier_on_the_curves_eV": {"HSE06": 0.09, "r²SCAN": 0.02}, "Marcus's_barrier_eV": {"HSE06": 0.08, "DD-r²SCAN": 0.17, "HISS": 0.11, "r²SCAN": 0.02}, "emitted_light_eV": {"HSE06": 0.56, "DD-r²SCAN": 0.82, "HISS": 0.68, "r²SCAN": 0.26}, "its_width_at_0_K_eV": {"DD-r²SCAN": 0.48, "HISS": 0.49}, "absorbed_light_that_frees_the_carrier_eV": {"HSE06": 2.44, "DD-r²SCAN": 2.74, "HISS": 2.7, "r²SCAN": 1.99}, "direct_multiphonon_cross_section_at_300_K_cm²": {"HSE06": 1.2e-15, "DD-r²SCAN": 1.1e-16, "HISS": 5.1e-16, "r²SCAN": 6.4e-15}, "its_range_among_the_hybrids_in_decades": 1.0, "in_HSE06": {"coupling_eV_per_u½Å": 0.022, "coupling_taken_at": "Y_Hf–v_O(-1)", "Sommerfeld_factor_at_300_K": 1.0, "coefficient_at_300_K_cm³_per_s": 1e-08, "cross_section_cm²": {"150 K": 9.4e-16, "450 K": 1.5e-15}, "its_activation_energy_near_300_K_eV": 0.02}}, "hole_capture": {"reaction": "Y_Hf–v_O(-1) + h⁺ → Y_Hf–v_O(0)", "centre": "attractive", "energy_released_eV": {"HSE06": 4.13, "DD-r²SCAN": 4.56, "HISS": 4.81, "r²SCAN": 3.36}, "barrier_on_the_curves_eV": {"HSE06": "over 2.5", "DD-r²SCAN": "over 2.5", "HISS": "over 2.5"}, "Marcus's_barrier_eV": {"HSE06": "over 2.5", "DD-r²SCAN": "over 2.5", "HISS": "over 2.5", "r²SCAN": 1.8}, "emitted_light_eV": {"HSE06": 3.18, "DD-r²SCAN": 3.59, "HISS": 3.79, "r²SCAN": 2.48}, "its_width_at_0_K_eV": {"HSE06": 0.49, "DD-r²SCAN": 0.49, "HISS": 0.5, "r²SCAN": 0.47}, "absorbed_light_that_frees_the_carrier_eV": {"HSE06": 5.06, "DD-r²SCAN": 5.51, "HISS": 5.82, "r²SCAN": 4.2}, "doubts_on_the_cross_section": "In HSE06 the capture releases over three times its relaxation energy, where one vibration gives far too little, and other routes usually take over. An attractive centre often captures much faster through its hydrogen-like states.", "direct_multiphonon_cross_section_at_300_K_cm²": {"HSE06": "under 1e-24", "DD-r²SCAN": "under 1e-24", "HISS": "under 1e-24", "r²SCAN": "under 1e-24"}, "in_HSE06": {"coupling_eV_per_u½Å": 0.015, "coupling_taken_at": "Y_Hf–v_O(0)", "Sommerfeld_factor_at_300_K": 9.0}}, "agreement_between_methods": {"the_level_lies": {"in the gap's upper half": "HSE06, DD-r²SCAN, HISS and r²SCAN"}, "the_lower_barrier_on_the_curves_is": {"the electron's": "HSE06, DD-r²SCAN, HISS and r²SCAN"}, "the_electron's_capture_is": {"inverted": "HSE06, DD-r²SCAN, HISS and r²SCAN"}, "the_hole's_capture_is": {"inverted": "HSE06, DD-r²SCAN, HISS and r²SCAN"}, "range_of_λ_among_the_hybrids_as_percent_of_its_mean": 7}, "atoms_in_HSE06": {"orbital_that_takes_the_carrier": "By Löwdin's projections at x = 0.5 and one k-point, which can make like atoms differ, it has 32% on Zr1 (mostly d), 16% on Zr2 (mostly d), 16% on Y1 (mostly d) and 16% on Hf1 (mostly d), and 2% on the half of the atoms that is furthest from the defect.", "bonds_and_near_distances_that_change_most_Å_from_0_to_-1": ["Zr1–Zr2 3.757 → 3.563", "Hf1–Zr2 3.673 → 3.488", "Zr1–Hf1 3.557 → 3.408", "O9–Zr3 2.423 → 2.318", "Zr2–O13 2.072 → 2.170", "Zr1–O11 2.133 → 2.200", "Hf1–O12 1.987 → 2.045", "O3–Y1 2.241 → 2.296", "O7–Hf2 2.333 → 2.282"], "shortest_distances_between_a_vacancy's_neighbours_Å": ["Zr–Hf 3.56 → 3.41 (3.42 in the perfect crystal)", "Zr–Y 3.56 → 3.43 (3.48 in the perfect crystal)", "Hf–Y 3.63 → 3.50 (3.53 in the perfect crystal)", "Hf–Zr 3.67 → 3.49 (3.48 in the perfect crystal)", "Zr–Zr 3.76 → 3.56 (3.54 in the perfect crystal)", "Zr–Y 3.94 → 3.81 (3.91 in the perfect crystal)"], "columns": "atom | place at x = 0, in Å from the defect's middle | move to x = 1, in Å | moments at x = 0 and 1, in μB | Bader charges likewise", "nearest_atoms": ["Y1 | 0.67 0.52 -0.61 | -0.04 -0.03 0.02 | 0.17 0.00 | 2.19 2.16", "O1 | -0.24 2.27 -1.49 | 0.00 0.00 0.01 | 0.00 0.00 | -1.38 -1.38", "O2 | 1.28 1.48 1.32 | -0.01 0.00 0.01 | 0.01 0.00 | -1.37 -1.37", "O3 | 2.48 1.54 -1.44 | 0.01 -0.01 0.00 | 0.01 0.00 | -1.38 -1.38", "Zr1 | 0.46 -1.97 1.94 | -0.07 0.07 -0.06 | 0.32 0.00 | 2.34 2.01", "O4 | 1.81 -0.95 -1.94 | 0.00 -0.01 -0.01 | 0.00 0.00 | -1.40 -1.40", "O5 | -0.96 -0.58 -1.83 | 0.01 0.00 -0.06 | 0.02 0.00 | -1.42 -1.41", "Hf1 | -1.97 -1.97 -0.66 | 0.05 0.06 0.03 | 0.14 0.00 | 2.67 2.55", "O6 | 1.96 -0.94 0.67 | 0.01 0.01 -0.01 | 0.02 0.00 | -1.41 -1.40", "Zr2 | -2.31 0.57 1.98 | 0.05 -0.09 -0.08 | 0.11 0.00 | 2.67 2.53", "O7 | -0.87 -0.54 3.04 | 0.00 0.01 0.07 | 0.03 0.00 | -1.43 -1.41", "O8 | -1.36 -2.82 1.16 | -0.03 -0.06 0.01 | 0.04 0.00 | -1.41 -1.39", "O9 | -3.15 -0.80 0.62 | -0.10 -0.07 -0.01 | 0.02 0.00 | -1.41 -1.41", "O10 | -1.31 2.03 1.02 | -0.03 0.05 0.04 | 0.01 0.00 | -1.40 -1.39", "O11 | -0.19 -2.90 3.74 | -0.01 0.00 0.00 | 0.01 0.00 | -1.38 -1.38", "Hf2 | 0.72 0.49 4.41 | -0.01 -0.01 0.00 | 0.00 0.00 | 2.78 2.77", "O12 | -2.83 -3.60 -1.42 | 0.02 0.00 0.04 | 0.01 0.00 | -1.36 -1.38", "O13 | -2.85 1.52 3.73 | 0.04 -0.03 -0.01 | 0.00 0.00 | -1.38 -1.38", "Zr3 | -4.87 -1.90 1.92 | -0.01 0.01 -0.01 | 0.00 0.00 | 2.74 2.73"]}, "curves_in_HSE06": {"columns": "x | Q in u½Å | the cell's energy in eV above its own minimum, of Y_Hf–v_O(0) | of Y_Hf–v_O(-1). Brackets mark a point that the curve leaves out, as one charge's electrons are changing their state there or before it, and a dash one that wasn't obtained.", "points": ["-2.08 | -5.50 | 2.554 | –", "-1.50 | -3.98 | 1.391 | (3.121)", "-0.97 | -2.58 | 0.594 | (2.197)", "-0.46 | -1.22 | 0.136 | 1.306", "0.00 | 0.00 | 0.000 | 0.642", "0.25 | 0.66 | 0.041 | 0.369", "0.50 | 1.32 | 0.164 | 0.167", "0.75 | 1.98 | 0.372 | 0.042", "1.00 | 2.65 | 0.667 | 0.000", "1.45 | 3.85 | 1.432 | 0.148", "2.36 | 6.25 | 3.890 | 1.410", "2.83 | 7.49 | 5.654 | 2.610"]}, "host_crystal": {"primitive_cell_Å": ["0.0000 5.0511 0.0000", "-0.0077 0.0000 5.0781", "5.2654 0.0000 -0.0080"], "supercell_matrix": [[-2, 1, -1], [1, -2, -1], [-1, -2, 1]], "nearest_image_Å": 12.5, "means_over_directions_in_r²SCAN": {"optical_permittivity": 4.88, "static_permittivity": 23.6, "mean_longitudinal_optical_phonon_meV": 83}, "masses_of_one_band_and_valley_in_HSE06": {"electron": {"density_of_states": 1.8, "harmonic_mean": 1.8}, "hole": {"density_of_states": 2.5, "harmonic_mean": 1.7}}}, "notes_on_the_results": {"notes_with_values_in_HSE06_unless_they_name_another_method": ["This Y_Hf–v_O(0) lies 0.19 eV above the lowest that was found at that charge, which lies on site 2 of O's 4 kinds (2 Hf and 1 Zr at a mean 2.11 Å in the crystal). The level between the two charges' lowest states, which needs a change of site, is at 4.33 eV from the valence band's edge."]}, "run_times": ["HSE06 relaxation and search for lower electronic states in our DFT code, 4 runs (143 atoms): 31 to 38 s each on one H100.", "HSE06 in our DFT code: both charges' relaxations, the points of both curves, and the searches for lower electronic states (143 atoms): 275 s on one H100.", "HSE06 relaxation of the perfect supercell, and band edges in the primitive cell, in our DFT code (144 atoms): 24 s on one H200.", "HSE06 electron–phonon couplings with the band edges in our DFT code (143 atoms): 136 s on one H100.", "DD-r²SCAN in our DFT code: both charges' relaxations, the points of both curves, and the searches for lower electronic states (143 atoms): 299 s on one H100.", "DD-r²SCAN relaxation of the perfect supercell, and band edges in the primitive cell, in our DFT code (144 atoms): 24 s on one H200.", "HISS in our DFT code: both charges' relaxations, the points of both curves, and the searches for lower electronic states (143 atoms): 326 s on one H100.", "HISS relaxation of the perfect supercell, and band edges in the primitive cell, in our DFT code (144 atoms): 34 s on one H200.", "r²SCAN in our DFT code: both charges' relaxations, the points of both curves, and the searches for lower electronic states (143 atoms): 1,356 s on 32 vCPUs (AMD EPYC 9755).", "r²SCAN relaxation of the perfect supercell, and band edges in the primitive cell, in our DFT code (144 atoms): 17 s on 32 vCPUs (AMD EPYC)."]}